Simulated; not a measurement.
{"formula": "Mg2(SeO3)F2", "space_group": "Pnma", "property": "point defect", "of": {"defect": "F vacancy"}, "method": {"name": "r²SCAN supercell at one k-point, searched from several starting structures in PBEsol, corrected for its size, and set against HSE06's band edges", "program": "VASP 6.6.1, with our DFT code for the band edges and the permittivity, and pydefect 0.10.1 for the correction", "known_error": "Seven anion vacancies' levels were 0.6 eV from measured ones on average; formation energies were 0.5 eV off for Schottky and Frenkel pairs, nearly all in halides, and a like calculation of neutral oxygen vacancies was 0.8 eV off."}, "notes": ["Charges from +1 to −3 were calculated, in a supercell of 128 atoms whose images lie 12.4 Å apart. There, at one mean-value k-point, away from Γ, VASP relaxed eleven defect structures with PBEsol, and then, with r²SCAN, the best at each charge that the defect held. A relaxation stops, often at its first step in the second functional, once it is predicted to gain under 4 meV more in the first or 8 meV in the second, and that gain is counted. One that runs out of steps may have up to 50 meV left. The size correction (after Kumagai and Oba) uses a static permittivity of 5.6 to 7.3 by axis.", "The remaining notes are on the crystal's structure and ground state.", "The gap in r²SCAN is typically 20 to 30% too narrow, by our tests."], "caution": "Some of these results are doubtful; see the notes after them.", "structure": {"cell": {"a": 7.156, "b": 10.107, "c": 5.193}, "sites": [["Mg", "8d", 0.0938, 0.0629, 0.2469], ["Se", "4c", 0.3193, 0.25, 0.8477], ["O", "4c", 0.163, 0.25, 0.1027], ["O", "8d", 0.0407, 0.621, 0.4273], ["F", "8d", 0.159, 0.5417, 0.9251]], "relaxed_in": "r²SCAN", "starting_structure": "a guess, made by putting other elements into another crystal's structure, and relaxing or resizing it with learned potentials"}, "values": {"host_band_gap_eV": 6.81, "stable_charges": [1, 0, -1], "further_charges_may_be_stable": true, "transition_levels": [{"charges": "+1/0", "above_valence_band_eV": 4.97, "below_conduction_band_eV": 1.84}, {"charges": "0/-1", "above_valence_band_eV": 5.17, "below_conduction_band_eV": 1.64}], "formation_energy_with_fermi_level_at_valence_band_top_eV": {"+1": -1.43, "0": 3.54, "-1": 8.71}, "formation_energy_with_fermi_level_in_mid_gap_eV": 1.98, "growth_for_these_energies": {"favours_the_defect": "most", "chemical_potentials_from_elements_at_0_K_eV": {"F": -3.63}, "in_equilibrium_with": ["elemental Se", "solid MgSeO₃ (structure by analogy)", "solid MgO from the Materials Project"]}, "opposite_growth": {"chemical_potentials_from_elements_at_0_K_eV": {"F": -2.82}, "in_equilibrium_with": ["O₂ gas at 1000 K and 1 bar", "elemental Se", "solid MgF₂ from the Materials Project"], "adds_to_formation_energy_eV": 0.81}, "unpaired_electrons": {"+1": 0, "0": 1, "-1": 0}, "capture_of_a_carrier": {"charge_before": 0, "captures": "hole", "zero_phonon_line_eV": 4.97, "relaxation_energy_eV": 1.48, "mean_phonon_energy_meV": 52, "huang_rhys_factor": 28.4, "classical_barrier_to_nonradiative_capture_eV": 2.05, "emission_peak_if_radiative_eV": 3.49, "emission_width_at_300_K_eV": 0.75}}, "ground_state": {"method": "r²SCAN", "program": "our DFT code", "energy_above_hull_meV_per_atom": 0, "magnetic_order": "none"}, "notes_on_the_results": {"notes": ["Aligned by the mean electrostatic potential, HSE06's valence-band top lies 0.65 eV below r²SCAN's, and its conduction-band bottom 0.42 eV above r²SCAN's, whose gap is 5.74 eV with the supercell's settings. Unless it is said below, a deep level stays put while those edges move, so its depth changes by that edge's shift.", "At a charge of +1, its 3 nearest Mg (at first 2.02 Å away) move about 0.25 Å outwards. At a charge of 0, with one unpaired electron and 62% of the atoms' spin on three O, three Mg, one Se and one F, its 3 nearest Mg (at first 2.02 Å away) move about 0.05 Å outwards. At a charge of −1, its 3 nearest Mg (at first 2.02 Å away) move about 0.3 Å outwards. At a charge of −3, one O atom nearby moves 1.1 Å, and then has 2 Mg at 1.98 to 2.02 Å and 2 Se at 2.20 to 2.31 Å, while 2 other O atoms move 0.8 to 1.0 Å.", "At a charge of 0 the defect can capture a hole from the valence-band top, which frees 4.97 eV. The atoms then move, by 3.2 amu^½ Å in mass-weighted distance, and give 1.48 eV to phonons, so the emission peaks at 3.49 eV. Of that relaxation, 0.40 eV is the correction for the cell's size, mostly for the ions' polarisation beyond it. The motion and its forces are only those within the cell. By the forces that set off that motion, the phonons' mean energy is 52 meV, and so the Huang–Rhys factor is 28. That makes the band 0.66 eV wide at half its height in the cold, and 0.75 eV at 300 K. The two states' parabolas cross 2.0 eV up, which is the classical barrier to capture without light. Any error in HSE06's gap passes into these energies. Stiff modes rule the phonons' mean energy, so the Huang–Rhys factor is a lower bound. The hole is taken from its band's edge, though by this method it first traps itself in this crystal, by 0.90 eV, which would lower the zero-phonon line by as much. In our tests in GaN, this method's emission peaks were 0.15 to 0.9 eV too low.", "At a charge of −3 the defect has more electrons than its kind usually holds. The extra electrons may be trapped on the host's atoms beside it, and no run shows whether they would be lower if trapped far away.", "At a charge of −3, but for the move of the conduction-band bottom to HSE06's, electrons are bound hardly more deeply than in the perfect crystal, if at all, and may lie on the host. So that charge isn't counted. With the Fermi level at the conduction-band bottom, O on F's site and a distant vacancy of O together cost 5.3 eV less, so there this vacancy may turn into such a pair. Whether a charge more negative than −1 is stable isn't known, since that turns on an energy that this method can't give.", "These numbers aren't settled, and are only for information. With the Fermi level at the valence-band top, the formation energy came out at 14.53 eV at a charge of −2 and 19.87 eV at −3. Counted from the valence-band top, the runs put the level (−1/−3) at 5.58 eV.", "F₂ and O₂ are taken as no richer than at 1000 K and 1 bar, and all else is at 0 K. With the Fermi level less than 1.43 eV above the valence-band top its energy is below zero, so it would form until it had pushed the Fermi level back.", "The charge 0 is stable by only 0.10 eV, which is within this method's error, so it may not be stable at all. Only the nearest neighbours are listed, so longer bonds may be left out. HSE06 often makes so wide a gap too narrow, by a few tenths of an eV or, in the widest, by over 2 eV, so levels may lie further from one edge or both than is given, and one just inside the true gap may be missed. The edges' error also passes into the formation energies of charged states, and of those with a shallow or localised carrier."]}, "run_times": {"this_property": ["Our DFT code, r²SCAN single point (32 atoms, 36 k-points): 8 s on 4 vCPUs (AMD EPYC).", "Our DFT code, HSE06 single point with band energies (32 atoms, 18 k-points, bands at 4 k-points): 2.4 min on 16 vCPUs (Intel Xeon).", "Our DFT code, r²SCAN single point with band energies (32 atoms, 64 k-points, bands at 4 k-points): 14 s on 16 vCPUs (Intel Xeon).", "Our DFT code, r²SCAN DFPT Γ-point phonons, permittivity and Born charges with their ground state (32 atoms, 36 k-points, further k-points of its own for the field's response): 78 s on 16 vCPUs (AMD EPYC).", "pydefect, finite-size charge corrections, 14 runs: 2 to 3 s each on 4 vCPUs (AMD EPYC), summing to 34 s.", "Its runs, timed or not, include those on the perfect crystal, and any on an element, but not those behind its hull of competing phases."]}}